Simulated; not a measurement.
{"material": "A free film of antipolar orthorhombic (Pbca) ZrO2 with (100) faces, 6 layers of cations thick, at its crystal's own lattice, with 1 × (H2O taken up) on each face of the cell", "series": ["A free film of ZrO2 with faces that come from the fluorite cube's {100}, 6 layers of cations thick, at its crystal's own lattice, with 1 × (H2O taken up) on each face of the cell. What changes is the phase and its face.", "A free film of antipolar orthorhombic (Pbca) ZrO2 with (100) faces, 6 layers of cations thick, at its crystal's own lattice, with both faces ended alike. What changes is the ending.", "A free film of a compound in the phase antipolar orthorhombic (Pbca) with (100) faces, 6 layers of cations thick, at its crystal's own lattice, with 1 × (H2O taken up) on each face of the cell. What changes is the compound.", "A free film of antipolar orthorhombic (Pbca) ZrO2 with (100) faces, 6 layers of cations thick, at its crystal's own lattice, with n × (H2O taken up) on each face of the cell. What changes is the number n."], "method": "Plane-wave PAW DFT in VASP 6.6.1, with static nuclei and a 600 eV cutoff, on a neutral periodic film of Zr12O26H4 with 14 Å of vacuum and a dipole correction. It was cut from the crystal's r²SCAN+rVV10 structure (indexed on a cell of 10.068, 5.263 and 5.085 Å at 90.0°, 90.0° and 90.0°), with a face of 5.085 × 5.263 Å at 90.0°. Energies are on a 2×2 k-mesh that is shifted off Γ. Levels are on a 2×2 one with Γ, which can miss a band's edge, and so are HSE06's energies, as differences from r²SCAN+rVV10's. One-shot HSE06 is HSE06's energy and levels on r²SCAN+rVV10's orbitals, without self-consistency. There is no vibrational energy, substrate or electrode. The learned potential PET-MAD, with an electrostatic term of ours, relaxed 453 arrangements of a face on 1 cut of the crystal, with the inside held, and then 48 whole films. It also relaxed 1 start made from the forms that like films take at another thickness or strain, in a smaller cell or in a like compound. With steps from PET-MAD, r²SCAN+rVV10 relaxed 3 structures, and this is the lowest that keeps the phase. The others ended +0.02 and +0.09 eV from it. No larger cell was searched, and no other phase unless this film or a like one fell into it. Every atom was free, with no symmetry. The other functionals' values are single points on that structure and on its crystal's. By our own marks, a film keeps its phase if at most a twentieth of its middle layers' bonds break, as few are new, and as vectors they lie within 0.35 Å of the crystal's on average. A bond that moves by over 1.2 Å counts as broken.", "known_errors": ["r²SCAN+rVV10's adsorption energies of water, with no vibrations, against 10 heats measured on oxides' powders: 39% off on average (our mark is 25%), and 10 are too large in size; the changes between them are 59% off (mark 50%), and 26 of 33 go the right way. This missed our marks.", "r²SCAN+rVV10's adsorption energies of water and ammonia, with no vibrations, against 6 from thermal desorption off single faces of TiO2 and MgO: 24% off on average (our mark is 25%), and 5 are too large in size; the changes between them are 40% off (mark 50%), and 6 of 6 go the right way. This met our marks.", "r²SCAN+rVV10's surface energies with water, against 7 measured on powders: 62% off on average (our mark is 25%), and 0 are too large in size; the changes between them are 92% off (mark 50%), and 13 of 17 go the right way. This missed our marks.", "The crystals' ionisation energies in HSE06, one-shot or self-consistent, against 9 from photoemission on oxides and GaN: 7% off on average (our mark is 10%), and 3 are too large in size; the changes between them are 71% off (mark 50%), and 24 of 27 go the right way. This missed our marks.", "A search with twice the effort, from another seed, found a lower form, by over 0.02 J/m², in 3 of 34 films with an ending or moved ions that keep their phase. The largest gain was 0.09 J/m², or 8% of their mean surface energy.", "The records give the forms so found, but a film with no such start may have missed as much.", "With hydrogen on the faces, the levels depend on which of several nearly tied arrangements is lowest. In 33 of our first 94 watered films with several forms, those within 0.1 eV of each other differed by over 0.5 eV in the vacuum's step, and by up to 1.9 eV, or 30% of an ionisation energy.", "In PBEsol, Quantum ESPRESSO's energies for each area differ from VASP's by 1.1% on average, in 82 of our bare films.", "On average over the 319 of our bare ZrO2 films that had both, one-shot HSE06 differs from self-consistent HSE06 by 0.2% in the energy for each area, +0.05 eV (+0.6%) in the ionisation energy and +0.12 eV (+2.4%) in the gap."], "doubts": ["Some of these results are doubtful; see the notes after them."], "thickness_at_the_crystal's_density_nm": 1.51, "r²SCAN+rVV10_phase": "Of the 40 bonds that its middle has as cut, it has broken 0, and it has made 0 new. As vectors they lie 0.02 Å from the crystal's. The coordination there is 6.9. So it keeps its phase.", "energies": {"about": "The film's energy over that of its crystal and the gases, for the area of its two faces, so it's their mean. The cell takes up 2 H2O, as free molecules at 0 K.", "surface_energy_J_per_m2": {"r²SCAN+rVV10": 0.964, "r²SCAN": 0.807, "PBEsol": 0.693, "LDA": 0.676, "one-shot HSE06": 0.764, "HSE06": 0.759, "spread_as_percent_of_the_main_value": 30}, "the_compound's_usual_phase": "monoclinic (P2₁/c)", "the_film's_energy_over_that_phase's_crystal_and_the_gases_meV_per_cation": {"r²SCAN+rVV10": 289.4, "r²SCAN": 264.5, "PBEsol": 234.0, "LDA": 214.5, "one-shot HSE06": 267.1, "HSE06": 266.3}, "its_own_crystal's_part_of_that_meV_per_cation": {"r²SCAN+rVV10": 21.0, "r²SCAN": 39.8, "PBEsol": 41.0, "LDA": 26.4, "one-shot HSE06": 54.5, "HSE06": 55.1}, "coverage": "3.74 × (H2O taken up) per nm²", "energy_of_the_change_from_the_bare_film_eV": {"for": "each (H2O taken up)", "r²SCAN+rVV10": -1.928, "r²SCAN": -1.789, "PBEsol": -1.725, "LDA": -2.127, "one-shot HSE06": -1.656, "HSE06": -1.659, "methods_agree_on_the_sign": "yes"}}, "r²SCAN+rVV10_stress": {"about": "The film's stress beyond its crystal's, as the mean of its two faces. It's positive where a face would shrink, and x is along the cell's first axis.", "surface_stress_N_per_m": {"xx": -2.79, "yy": 0.42, "xy": 0.34}}, "levels_eV": {"the_top's_vacuum_over_the_bottom's": {"r²SCAN+rVV10": 0.0, "r²SCAN": 0.0, "PBEsol": 0.0, "LDA": 0.0, "HSE06": 0.0}, "about_the_edges": "Against the vacuum beside each face. The film's own edges are its last filled and first empty levels, wherever in the film they lie. The crystal's edges are those of the bulk, placed by the mean potential at the middle layers' cations, so they leave out surface states and confinement.", "the_film's_own_edges": {"r²SCAN+rVV10": {"top": {"ionisation_energy": 6.85, "electron_affinity": 2.57}, "bottom": {"ionisation_energy": 6.85, "electron_affinity": 2.58}, "gap": 4.27}, "one-shot HSE06": {"top": {"ionisation_energy": 7.63, "electron_affinity": 2.11}, "bottom": {"ionisation_energy": 7.64, "electron_affinity": 2.11}, "gap": 5.52}, "HSE06": {"top": {"ionisation_energy": 7.65, "electron_affinity": 2.24}, "bottom": {"ionisation_energy": 7.65, "electron_affinity": 2.24}, "gap": 5.41}}, "the_crystal's_edges": {"r²SCAN+rVV10": {"top": {"ionisation_energy": 7.03, "electron_affinity": 2.67}, "bottom": {"ionisation_energy": 7.03, "electron_affinity": 2.67}, "gap": 4.35}, "one-shot HSE06": {"top": {"ionisation_energy": 7.78, "electron_affinity": 2.2}, "bottom": {"ionisation_energy": 7.78, "electron_affinity": 2.21}, "gap": 5.57}, "HSE06": {"top": {"ionisation_energy": 7.82, "electron_affinity": 2.34}, "bottom": {"ionisation_energy": 7.82, "electron_affinity": 2.34}, "gap": 5.48}}, "change_in_the_crystal's_ionisation_energy_from_the_bare_film_as_the_faces'_mean": {"r²SCAN+rVV10": -0.74, "one-shot HSE06": -0.74, "HSE06": -0.71, "methods_agree_on_the_sign": "yes"}}, "r²SCAN+rVV10_structure": {"about": "Coordinations are Hoppe's effective ones, with their weighted bond lengths. An anion's charge is Bader's, with its hydrogens'. A face's anions are those down to 1.2 Å under its outer layer of cations.", "space_group_within_0.05_A": "P-1", "its_cut_leaves_two_like_faces": true, "the_crystal": {"coordination": 6.8, "bond_A": 2.151, "bader_charge_e": 2.68, "anions": ["8 O on 3 cations at 2.12 Å, -1.33 e", "8 O on 4 cations at 2.19 Å, -1.35 e"]}, "layers_of_cations_from_the_top": {"coordination": [6.0, 6.8, 6.9, 6.9, 6.8, 6.0], "bond_A": [2.114, 2.149, 2.151, 2.151, 2.149, 2.114], "bader_charge_e": [2.64, 2.67, 2.68, 2.68, 2.67, 2.64]}, "spacings_between_them_A": [2.318, 2.711, 2.321, 2.711, 2.318], "their_changes_from_the_crystal's_percent": [-0.3, 0.1, -0.2, 0.0, -0.3], "each_face's_anions_and_any_foreign_ones_inside": {"top": ["1 O on 2 cations at 1.98 Å, -1.22 e", "2 O on 4 cations at 2.21 Å, -1.37 e", "1 OH on 1 cation at 2.06 Å, -0.67 e", "1 OH on 2 cations at 2.11 Å, -0.67 e"], "bottom": ["1 O on 2 cations at 1.98 Å, -1.22 e", "2 O on 4 cations at 2.21 Å, -1.37 e", "1 OH on 1 cation at 2.06 Å, -0.67 e", "1 OH on 2 cations at 2.11 Å, -0.67 e"]}, "cell_A": [[5.085, 0.0, 0.0], [0.0, 5.263, 0.0], [0.0, 0.0, 31.4]], "fractional_positions": {"H": "0.3128 0.6437 0.7777; 0.1673 0.9867 0.7445; 0.8324 0.0135 0.2555; 0.6864 0.3566 0.2223", "O": "0.2360 0.6990 0.7513; 0.0815 0.1379 0.7308; 0.5814 0.3017 0.7296; 0.5022 0.7608 0.6688; 0.0032 0.7314 0.6682; 0.9968 0.2542 0.6533; 0.4961 0.2446 0.6502; 0.8700 0.8759 0.5933; 0.3735 0.6263 0.5928; 0.8711 0.3749 0.5673; 0.3675 0.1225 0.5667; 0.0019 0.7614 0.5074; 0.5015 0.7386 0.5072; 0.4981 0.2617 0.4927; 0.9977 0.2389 0.4925; 0.6321 0.8778 0.4332; 0.1286 0.6254 0.4326; 0.6262 0.3740 0.4072; 0.1296 0.1244 0.4066; 0.5035 0.7557 0.3498; 0.0028 0.7461 0.3466; 0.9964 0.2689 0.3317; 0.4974 0.2395 0.3312; 0.4183 0.6987 0.2704; 0.9182 0.8624 0.2691; 0.7637 0.3013 0.2486", "Zr": "0.2664 0.4507 0.7010; 0.7502 0.0472 0.6931; 0.7500 0.5360 0.6234; 0.2462 0.9582 0.6231; 0.2468 0.4641 0.5370; 0.7459 0.0347 0.5369; 0.2537 0.9656 0.4631; 0.7529 0.5362 0.4629; 0.7535 0.0421 0.3768; 0.2496 0.4643 0.3765; 0.2495 0.9531 0.3068; 0.7332 0.5496 0.2989"}}, "notes_on_the_results": {"doubts": ["The bare film that its change counts from is only metastable, 0.33 J/m² over one that has left the phase, in r²SCAN+rVV10."]}, "run_times": ["a crystal's r²SCAN+rVV10 relaxation in VASP, with steps from PET-MAD, 2 runs (12 to 24 atoms): 274 to 554 s each on 16 vCPUs (AMD EPYC).", "a search of the faces with the learned potential PET-MAD, 5 runs (36 to 42 atoms): 207 to 404 s each on 16 vCPUs (AMD EPYC, Intel Xeon).", "a film's r²SCAN+rVV10 relaxation in VASP, with steps from PET-MAD, 7 runs (36 to 42 atoms): 351 to 1,278 s each on 16 vCPUs (AMD EPYC, Intel Xeon).", "relaxations with the learned potential PET-MAD, 8 runs (36 to 42 atoms): 29 to 71 s each on 8 vCPUs (AMD EPYC, Intel Xeon).", "a film's single points in VASP, in r²SCAN+rVV10, r²SCAN, PBEsol and the LDA, with Bader's charges by critic2, 2 runs (36 to 42 atoms): 509 to 702 s each on 16 vCPUs (AMD EPYC, Intel Xeon).", "a film's one-shot HSE06 single point in VASP, after one in r²SCAN+rVV10, 2 runs (36 to 42 atoms): 318 to 485 s each on 16 vCPUs (AMD EPYC).", "a film's HSE06 single point in VASP, after one in r²SCAN+rVV10, 2 runs (36 to 42 atoms): 2,006 to 3,032 s each on 32 vCPUs (AMD EPYC, Intel Xeon).", "a crystal's single points in VASP, in r²SCAN+rVV10, r²SCAN, PBEsol and the LDA, with Bader's charges by critic2 (24 atoms): 333 s on 8 vCPUs (AMD EPYC).", "a crystal's one-shot HSE06 single point in VASP, after one in r²SCAN+rVV10, 2 runs (24 atoms): 216 to 330 s each on 16 vCPUs (AMD EPYC).", "a crystal's HSE06 single point in VASP, after one in r²SCAN+rVV10, 3 runs (12 to 24 atoms): 1,148 to 4,087 s each on 32 vCPUs (AMD EPYC).", "a crystal's single points in VASP, in r²SCAN+rVV10, r²SCAN, PBEsol and the LDA, with Bader's charges by critic2, 2 runs (12 to 24 atoms): 179 to 523 s each on 16 vCPUs (AMD EPYC).", "a crystal's one-shot HSE06 single point in VASP, after one in r²SCAN+rVV10 (12 atoms): 197 s on 8 vCPUs (AMD EPYC).", "a molecule's r²SCAN+rVV10 relaxation in VASP, and its single points in the other functionals (3 atoms): 457 s on 16 vCPUs (AMD EPYC)."]}